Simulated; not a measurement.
{"formula": "HfVSn4", "space_group": "I4/mcm", "property": "magnetic ordering temperature, exchange couplings and magnons", "method": {"name": "r²SCAN linear response, with a classical Monte Carlo", "program": "The DFT code and UppASD 6.0.2"}, "notes": ["The spins are turned slightly, with all the electrons free to relax, and the energy is mapped on E = −Σ J e·e over pairs of unit vectors, so a positive J favours parallel spins.", "The Curie–Weiss temperature is much rougher than an ordering temperature, and can have the wrong sign where couplings compete.", "A coupling's neighbours are the number of such pairs that an atom of its first site has, on average.", "The values leave out spin–orbit coupling.", "The remaining notes are on the crystal's structure and ground state.", "r²SCAN puts grey tin, the reference for Sn, about 0.1 eV per atom too far below white tin, the metal (against the real difference in Mehl et al., arXiv:2010.07168). So a metal's formation energy can be about 0.1 eV too high for each Sn atom, as our fit to measured intermetallics also finds, with a wide scatter. That changes its energy above the hull only where elemental Sn is a competing phase.", "r²SCAN can give a metal moments that are too large, or that the real one lacks, and can choose the wrong order."], "caution": "Some of these results are doubtful; see the notes after them.", "structure": {"cell": {"a": 6.864, "c": 11.528}, "sites": [["Hf", "4c", 0, 0, 0], ["V", "4a", 0, 0, 0.25], ["Sn", "16l", 0.1575, 0.6575, 0.1372]], "relaxed_in": "r²SCAN", "starting_structure": "a calculated one from the Alexandria database"}, "values": {"curie_temperature_K": 402, "mean_field_temperature_K": 497, "curie_weiss_temperature_K": 497, "model_keeps_the_order": true, "magnon_bandwidth_meV": 458, "mean_spins_with_what_they_induce_μB": {"V": 0.96}, "chief_couplings": [{"pair": "V–V", "distance_Å": 4.85, "neighbours": 4, "J_meV": 17.2}, {"pair": "V–V", "distance_Å": 5.76, "neighbours": 2, "J_meV": 11.4}, {"pair": "V–V", "distance_Å": 6.86, "neighbours": 4, "J_meV": 2.0}, {"pair": "V–V", "distance_Å": 7.54, "neighbours": 8, "J_meV": -0.6}, {"pair": "V–V", "distance_Å": 8.96, "neighbours": 8, "J_meV": 1.8}, {"pair": "V–V", "distance_Å": 9.71, "neighbours": 4, "J_meV": 4.4}]}, "ground_state": {"method": "r²SCAN", "program": "dft", "energy_above_hull_meV_per_atom": 105, "magnetic_order": "ferromagnetic"}, "notes_on_the_results": {"notes": ["In this calculation it is a metal. The moment on Hf (0.30 μB) counts as induced, and not as a spin. Induced moments are by Hirshfeld's partitioning.", "All of one atom's couplings add up to: V +129 meV. The model fades them out between 12 and 24 Å, and each sum is of the faded ones, though the chief couplings are given whole.", "In the model this order is stable against every small turn, so no spiral, canting or other order lies lower.", "Moments this small change their size as they turn, which the model leaves out, so the temperatures may be wrong by a factor of two or more.", "The magnons are from linear spin-wave theory without anisotropy, and the stiffness D of ħω = Dq² is 1870 meV Å², the geometric mean of three principal values that run from 1200 to 2400. That is an exchange stiffness A of 5.3 pJ/m. But the long waves depend too much on distant couplings for that to be given as a value. The higher magnons would be broadened by the electrons' spin flips. The model holds these small moments at a fixed size, so its magnons may be far off.", "The response is on a k-mesh of 343 points, with a smearing of 0.1 eV.", "A metal's distant couplings converge slowly. In our test on 142 metals of up to 16 atoms, by the force theorem, a k-mesh 1.5 times as fine, with the couplings faded out by 36 Å, changed the mean-field temperature by a median 1%. It changed those stiffnesses and magnon speeds that we would give as values by a median 3%, and one in ten by over 14%, and it reversed the order's stability against small turns in 9 of the metals."]}, "run_times": {"this_property": ["r²SCAN single point (12 atoms, 75 k-points, spin-polarised, light settings): 12 s on 4 vCPUs (Intel Xeon).", "r²SCAN single point with exchange couplings (12 atoms, 7×7×7 k-mesh, spin-polarised): 6.4 min on 16 vCPUs (Intel Xeon).", "UppASD, classical Heisenberg Monte Carlo temperature scan with the model's ground state and spin waves (2 spins and 412 couplings per cell, supercells of some thousands of spins): 3.9 min on 2 vCPUs (AMD EPYC).", "Together these used 1.8 vCPU-hours."]}}